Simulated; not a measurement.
{"formula": "C17H11Cl2CuN3", "space_group": "P-1", "property": "Bader charges", "method": {"name": "r²SCAN+rVV10, with Bader's analysis of the density", "program": "our DFT code", "known_error": "In our tests on over 100 crystals, our DFT code's and VASP's mean charges of an element differed by 0.01 e in the median, and by about 0.3 e at most, in perchlorates, where our DFT code's match a calculation with all the electrons."}, "notes": ["Sites are numbered by element in the order of the structure's list, and are given only where an element's atoms differ by 0.05 e or more.", "A Bader charge is not an oxidation state: in a salt it's usually smaller, and in an alloy it also counts how the atoms share the space.", "Our own script averages the atoms' charges, and gives any maximum of the density on a bond between two like atoms of a non-metal or metalloid to those atoms.", "The remaining notes are on the crystal's structure and ground state.", "r²SCAN binds monovalent Cu in halides too weakly against divalent Cu and the metal, by 0.3 to 0.5 eV for each Cu atom in our tests against measurement. So it makes the real CuCl, CuBr and CuI unstable, and halides with less Cu too stable.", "Without a U, the gap in r²SCAN+rVV10 of a compound with moments on an open d shell can be several times too narrow.", "r²SCAN+rVV10 can choose the wrong magnetic order, or give one to a crystal that really has none."], "caution": "The crystal's structure or ground state is in some doubt; see the notes after the results.", "values": {"mean_charges_e": {"Cu": 1.09, "C": 0.18, "N": -1.31, "H": 0.11, "Cl": -0.7}, "charges_of_unlike_sites_e": {"C1": 0.53, "C2": 0.01, "C3": -0.01, "C4": 0.51, "C5": -0.02, "C6": 0.56, "C7": -0.05, "C8": 0.54, "C9": -0.01, "C10": 0.5, "C11": 0.0, "C12": 0.58, "C13": -0.03, "C14": -0.03, "C15": -0.01, "C16": 0.0, "C17": -0.03, "N1": -1.34, "N2": -1.29, "N3": -1.3, "H1": 0.12, "H2": 0.11, "H3": 0.13, "H4": 0.11, "H5": 0.11, "H6": 0.1, "H7": 0.1, "H8": 0.13, "H9": 0.06, "H10": 0.12, "H11": 0.1, "Cl1": -0.68, "Cl2": -0.73}, "mean_basin_volumes_Å3": {"Cu": 10.8, "C": 9.9, "N": 12.4, "H": 6.2, "Cl": 33.3}}, "structure": {"cell": {"a": 7.245, "b": 8.773, "c": 11.977, "alpha": 103.78, "beta": 98.34, "gamma": 101.28}, "sites": [["Cu", "2i", 0.0054, 0.2349, 0.2164], ["C", "2i", 0.0176, 0.9523, 0.2859], ["C", "2i", 0.0244, 0.2107, 0.7139], ["C", "2i", 0.0691, 0.7487, 0.3846], ["C", "2i", 0.1466, 0.0747, 0.3792], ["C", "2i", 0.1581, 0.3189, 0.8119], ["C", "2i", 0.1802, 0.098, 0.8962], ["C", "2i", 0.1952, 0.8655, 0.4745], ["C", "2i", 0.2035, 0.7645, 0.0208], ["C", "2i", 0.2348, 0.2636, 0.9027], ["C", "2i", 0.239, 0.0154, 0.9833], ["C", "2i", 0.238, 0.0321, 0.4748], ["C", "2i", 0.2816, 0.3461, 0.4585], ["C", "2i", 0.3271, 0.8316, 0.1294], ["C", "2i", 0.3605, 0.1599, 0.5656], ["C", "2i", 0.3622, 0.0908, 0.0911], ["C", "2i", 0.3793, 0.3164, 0.5582], ["C", "2i", 0.4072, 0.9969, 0.1647], ["N", "2i", 0.0599, 0.9964, 0.802], ["N", "2i", 0.1608, 0.8536, 0.9496], ["N", "2i", 0.1708, 0.2279, 0.3698], ["H", "2i", 0.0355, 0.6237, 0.3868], ["H", "2i", 0.134, 0.6366, -0.0099], ["H", "2i", 0.1986, 0.4454, 0.8136], ["H", "2i", 0.2611, 0.8315, 0.5494], ["H", "2i", 0.2919, 0.468, 0.4512], ["H", "2i", 0.3326, 0.3464, 0.9797], ["H", "2i", 0.3546, 0.7524, 0.1836], ["H", "2i", 0.4228, 0.2201, 0.1184], ["H", "2i", 0.4355, 0.1349, 0.6418], ["H", "2i", 0.4661, 0.4175, 0.6293], ["H", "2i", 0.5058, 0.0565, 0.248], ["Cl", "2i", 0.2008, 0.4517, 0.189], ["Cl", "2i", 0.2378, 0.6603, 0.6938]], "relaxed_in": "r²SCAN+rVV10", "starting_structure": "a measured one from the Crystallography Open Database"}, "ground_state": {"method": "r²SCAN+rVV10", "program": "our DFT code", "energy_above_hull_meV_per_atom": 224, "magnetic_order": "antiferromagnetic", "kind_of_order_is_decided_in_this_method": false}, "notes_on_the_results": {"notes": ["The remaining notes are on the crystal's structure and ground state.", "The magnetic order is undecided, since the lowest states are too close to rank with confidence.", "The gap depends on the order: in r²SCAN+rVV10 and on the same k-points, another state, with a net moment of 1.0 μB per formula unit, has a gap that is 0.06 eV narrower."]}, "run_times": {"this_property": ["Our DFT code, r²SCAN+rVV10 single point with Bader charges (68 atoms, 60 k-points, spin-polarised): 2.5 min on 16 vCPUs (AMD EPYC)."]}}